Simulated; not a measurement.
{"fragment": "cyclo[C(CH2CH3)CH2CH2CH2CH2]", "formula": "C7H13", "face": "Ni(111)", "about": "Part of a network of reactions for the thermal atomic layer deposition of Ni on itself. The slab was cut from the crystal at rev-vdW-DF2's lattice (a = 3.497 Å), and is 6.1 Å thick, with its lowest 50% of atoms held. It's a magnet in rev-vdW-DF2, with up to 0.7 μB on an atom, and the learned potentials that proposed its structures take no spin. In rev-vdW-DF2's tests of this slab with Cl, CO and an adatom, a finer k-mesh than the energies' moved an energy of adsorption by up to 0.01 eV (0.8%), a wider cell (where the site was the same) by 0.007 eV (0.4%), and more held layers by 0.01 eV (0.6%), where the percentages are of those energies' mean size. r²SCAN+rVV10 makes the clean slab a stronger magnet than rev-vdW-DF2 does (0.81 μB an atom against 0.65), and can stand apart on it: counted from CH₄ and H₂, it puts a C atom 0.48 eV higher, against at most 0.13 on the pure metals without spin.", "method": "Plane-wave PAW DFT. rev-vdW-DF2 made the structures and vibrations, from starts that learned potentials proposed, and r²SCAN+rVV10, optB88-vdW and RPBE are single points on those structures. optB88-vdW is close kin to rev-vdW-DF2, so their agreement shows little, and RPBE has no dispersion, so it binds large fragments too weakly. A star marks what is adsorbed. Each fragment is alone in its cell on a clean face, where a film that grows is crowded and rough. Energies are electronic, with no zero-point energy unless they say so. The slab is Ni64, with its lowest 32 atoms held, in a cell of 0.85 nm² by 25 Å, with a dipole correction. Its k-mesh is 2×2 shifted for structures and 3×3 shifted for energies, which are extrapolated from a Gaussian smearing of 0.2 eV. Each energy had a search for lower electronic states. rev-vdW-DF2's also tested for a magnet, and the other methods have spin only where it found one. Free molecules and solids were relaxed in rev-vdW-DF2 too, in cells and meshes of their own, and each method has one cutoff for them and the slab. Atoms count as bonded within 1.22 times the sum of their covalent radii plus 0.1 Å, and hollows of different stacking aren't told apart. Wavenumbers are with the slab held still, so by the reduced mass the stretch of a bond to one of its atoms is too low, by up to about half where that atom is much the lighter.", "search": "The learned potential PET-MAD relaxed 112 starts, which were made by docking it at random sites. It then tried 96 changes to the lowest. Another learned potential relaxed 144 more starts. DFT relaxed 5 of the proposed structures.", "known_errors": ["Against 9 binding energies of H, O and small molecules on Ru, Rh and Ir, derived from measurements, the mean absolute error was 0.33 eV (29% of the mean size) in rev-vdW-DF2, 0.49 (43%) in r²SCAN+rVV10, 0.33 (29%) in optB88-vdW and 0.29 (25%) in RPBE. In rev-vdW-DF2, all of them were too strong. RPBE's error is mostly that of NH₃ and two alkanes, which it binds too weakly or not at all. In rev-vdW-DF2, 7 differences between them of over 0.2 eV (0.61 on average) were 25% off, and 100% had the right sign. So rev-vdW-DF2 missed our pass mark (0.2 eV and 25%, with differences under 50% off and 85% right in sign). Trends between faces are barely tested. No measured case had a halogen, a precursor or a large ligand, or was on Mo or a compound.", "A random 75 early fragments were searched again, about three times as hard and from another seed. In rev-vdW-DF2 that found a state over 0.1 eV lower (3% of a mean formation energy) in 6 of them, by at most 0.8 eV. The larger ones among them had had about 50 to 65 starts on PET-MAD, where later ones have 112."], "first_starts_that_became_something_else_on_PET-MAD": {"cyclo[C(CH2CH3)CH2CH2CH2CH]* + H*": 4, "cyclo[C(CHCH3)CH2CH2CH2CH2]* + H*": 1}, "formation_energy_eV": {"reaction": "7 CH4(g) → cyclo[C(CH2CH3)CH2CH2CH2CH2]* + 7.5 H2(g)", "rev-vdW-DF2": 4.89, "r²SCAN+rVV10": 5.48, "optB88-vdW": 4.81, "RPBE": 7.36, "range": "2.55 eV, 45% of their mean size (0.67 eV without RPBE)", "signs": "agree"}, "in_rev-vdW-DF2": {"bonded": "C to 1 Ni", "bonds_to_the_slab_Å": {"C8–Ni(s)": [2.02]}, "own_bonds_Å": {"C1–C5": 1.54, "C5–C8": 1.53, "C8–C9": 1.55, "C9–C12": 1.54, "C12–C15": 1.53, "C8–C18": 1.55, "C15–C18": 1.53}, "bader_charge_e": -0.09, "bader_charges_e": {"C1": 0.02, "C5": 0.03, "C8": -0.11, "C9": 0.01, "C12": 0.04, "C15": 0.03, "C18": 0.02}, "work_function_eV": {"clean": 5.33, "with_it": 4.28}, "d_band_centre_of_the_bonded_atoms_when_clean_eV": -1.46, "moment_of_the_cell_μB": {"clean": 41.45, "with_it": 40.62}, "largest_move_of_a_slab_atom_Å": 0.23, "wavenumbers_cm-1": "52 58 62 82 122 139 178 184 220 295 308 353 473 531 614 681 766 798 828 861 895 906 910 975 986 995 1005 1055 1089 1118 1155 1175 1198 1229 1256 1262 1272 1283 1284 1340 1355 1387 1392 1420 1435 1446 1447 2585 2740 2758 2817 2889 2903 2930 2946 2972 2985 2988 3009 3013", "poses_and_their_eV_above_it_on_the_structures_mesh": [["C to 1 Ni", 0.0], ["C to 1 Ni", 0.02]], "structure_Å": "C1 0.00 0.00 4.19; H2 0.88 -0.22 4.81; H3 -0.82 -0.66 4.51; H4 -0.30 1.04 4.41; C5 0.30 -0.15 2.69; H6 1.07 0.59 2.41; H7 -0.63 0.14 2.15; C8 0.77 -1.54 2.25; C9 -0.15 -2.69 2.74; H10 -1.13 -2.33 3.08; H11 -0.39 -3.43 1.93; C12 0.67 -3.47 3.78; H13 0.33 -4.51 3.89; H14 0.59 -2.98 4.77; C15 2.10 -3.34 3.26; H16 2.88 -3.60 3.99; H17 2.24 -4.02 2.39; C18 2.17 -1.89 2.80; H19 3.01 -1.70 2.08; H20 2.40 -1.22 3.65; Ni(s) 0.75 -1.56 0.23"}, "doubts": ["Some of these results are doubtful; see the notes after them."], "notes_on_the_results": {"doubts": ["In DFT 1 of its 5 starts didn't stay whole, and the lowest of those became cyclo[C(CH2CH3)CH2CH2CH2CH]* + H*, so this minimum may be a high and short-lived one, whose energy is no guide to how strongly the face binds it."]}, "run_times": ["a search for a fragment's poses with the learned potential PET-MAD (84 atoms): 767 s on 16 vCPUs (AMD EPYC).", "relaxations with a learned potential, and not DFT (84 atoms): 24 s on one shared H100.", "rev-vdW-DF2 relaxation of a slab, 6 runs (64 to 84 atoms): 78 to 1,552 s each on 16 vCPUs (AMD EPYC, Intel Xeon).", "rev-vdW-DF2 single point on a slab, with a search for lower electronic states, 3 runs (64 to 84 atoms): 123 to 328 s each on 16 vCPUs (AMD EPYC, Intel Xeon).", "r²SCAN+rVV10 single point on a slab, with a search for lower electronic states, 2 runs (64 to 84 atoms): 559 to 859 s each on 16 vCPUs (AMD EPYC).", "optB88-vdW single point on a slab, with a search for lower electronic states, 2 runs (64 to 84 atoms): 463 to 714 s each on 16 vCPUs (Intel Xeon).", "RPBE single point on a slab, with a search for lower electronic states, 2 runs (64 to 84 atoms): 187 to 493 s each on 16 vCPUs (Intel Xeon).", "rev-vdW-DF2 force constants of an adsorbate by finite differences in the DFT code, 4 runs (84 atoms): 704 to 1,292 s each on 16 vCPUs (AMD EPYC, Intel Xeon)."]}